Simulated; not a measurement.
{"formula": "CaZnOSe", "space_group": "P6_3mc", "property": "Seebeck coefficient against doping and temperature", "of": {"carriers": "holes"}, "method": {"name": "Boltzmann equation at a constant relaxation time, on HSE06's bands with spin–orbit coupling, as our own script fitted them to its levels and r²SCAN's", "program": "The DFT code and BoltzTraP2 26.3.1", "known_error": "In our only tests with gaps over 1 eV in r²SCAN, on three oxides and TiCoSb, whose gaps reach 2.2 eV, it fell short of all 14 measured coefficients, typically by a third. Our checks add no k-points between the lines that a note describes, so a value can occasionally be off by several times what they show, above all where many bands cross near an edge, as in a supercell."}, "notes": ["Each mass is that of one parabolic band with as many holes and the same conductivity or Seebeck coefficient.", "The values without an axis are for grains of all orientations side by side.", "While one sign of carrier conducts, the coefficient depends on how the relaxation time changes with energy, and not on its length. The second set of values has scattering in proportion to the density of states, which in doped crystals missed measurements by more, nearly always falling short, and sometimes had the wrong sign.", "Doping only moves the Fermi level in the static crystal's bands, which is crude at 10²¹ per cm³. Phonon drag and polarons are left out, and whether the crystal can be so doped or so heated isn't calculated.", "The remaining notes are on the crystal's structure and ground state.", "The gap in r²SCAN is typically 20 to 30% too narrow, by our tests."], "structure": {"cell": {"a": 3.862, "c": 11.58}, "sites": [["Ca", "2b", "1/3", "2/3", 0], ["Zn", "2a", 0, 0, 0.2161], ["O", "2a", 0, 0, 0.0522], ["Se", "2b", "1/3", "2/3", 0.3035]], "relaxed_in": "r²SCAN", "starting_structure": "a calculated one, made by putting other elements into a structure from the Materials Project or the Crystallography Open Database and relaxing it with the learned potential PET-OMat"}, "values": {"net_doping_per_cm3": [1e+18, 1e+19, 1e+20, 1e+21], "seebeck_coefficient_microvolt_per_K": {"300 K": [442, 250, 102, 44], "600 K": [557, 361, 186, 83], "900 K": [634, 437, 251, 115]}, "seebeck_coefficient_with_scattering_by_density_of_states_microvolt_per_K": {"300 K": [377, 186, 39, 21], "600 K": [475, 280, 105, 42], "900 K": [543, 346, 163, 63]}, "seebeck_coefficient_by_axis_microvolt_per_K": {"a": {"300 K": [442, 250, 102, 44], "600 K": [558, 362, 186, 83], "900 K": [634, 438, 252, 116]}, "c": {"300 K": [445, 252, 92, null], "600 K": [545, 349, 169, null], "900 K": [610, 412, null, null]}}, "conductivity_over_relaxation_time_1e18_per_ohm_m_s": {"300 K": [0.056, 0.54, 4.3, 26], "600 K": [0.042, 0.42, 3.7, 27], "900 K": [0.035, 0.35, 3.3, 27]}, "conductivity_over_relaxation_time_by_axis_1e18_per_ohm_m_s": {"a": {"300 K": [0.081, 0.78, 6.2, 38], "600 K": [0.061, 0.6, 5.3, 39], "900 K": [0.051, 0.51, 4.8, 39]}, "c": {"300 K": [0.0068, 0.066, 0.53, null], "600 K": [0.0049, 0.049, 0.42, null], "900 K": [0.0038, 0.037, null, null]}}, "fermi_level_below_the_valence_band_top_eV": {"300 K": [-0.07, 0.0, 0.09, 0.31], "600 K": [-0.2, -0.08, 0.06, 0.3], "900 K": [-0.37, -0.19, 0.0, 0.28]}, "conductivity_mass_in_electron_masses": {"300 K": [0.5, 0.52, 0.65, 1.1], "600 K": [0.67, 0.68, 0.76, 1.1], "900 K": [0.8, 0.81, 0.86, 1.1]}, "seebeck_mass_in_electron_masses": {"300 K": [0.67, 0.68, 0.79, 1.5], "600 K": [0.82, 0.83, 0.91, 1.4], "900 K": [0.99, 0.99, 1.1, 1.4]}, "highest_power_factor_over_relaxation_time_1e10_W_per_m_K2_s": {"300 K": 5.0, "600 K": 18, "900 K": 35}, "doping_at_that_power_factor_per_cm3": {"300 K": 1e+21, "600 K": 1e+21, "900 K": 1e+21}, "seebeck_coefficient_at_that_power_factor_microvolt_per_K": {"300 K": 44, "600 K": 83, "900 K": 115}, "with_a_coefficient_of_at_least_100_microvolt_per_K": {"highest_power_factor_over_relaxation_time_1e10_W_per_m_K2_s": {"300 K": 4.5, "600 K": 16}, "doping_at_that_power_factor_per_cm3": {"300 K": 6e+19, "600 K": 5e+20}, "seebeck_coefficient_at_that_power_factor_microvolt_per_K": {"300 K": 128, "600 K": 101}}, "gap_of_these_bands_eV": 3.11}, "ground_state": {"method": "r²SCAN", "program": "dft", "energy_above_hull_meV_per_atom": 24, "magnetic_order": "none"}, "notes_on_the_results": {"notes": ["The bands are r²SCAN's, corrected by a fit to HSE06's own levels at 32 k-points. Near the edges the fit misses a point that is left out of it by about 1 meV, on average.", "The bands have a gap of 3.11 eV, against a gap of 2.62 eV in r²SCAN with spin–orbit coupling.", "Within 0.3 eV of their top, the valence bands have maxima at Γ (one valley), at A (one valley, in one spin–orbit branch, 0.07 eV lower) and at Γ (one valley, 0.24 eV lower). Valleys with a barrier of under 15 meV between them count as one. Where the coupling parts the spins, a valley that is named for a point may lie beside it. Where two bands cross, the interpolation can make the crossing look like a valley.", "The sums count the calculated bands' states within 1.2 eV of the band edges, with BoltzTraP2's limit on the Fermi function's argument (fd._FD_XMAX) set to 60. For the second set, our script finds the mean squared velocity at each energy in bins of 0.005 meV, on up to eight randomly shifted k-meshes.", "BoltzTraP2 interpolated the bands from 84 k-points that symmetry leaves distinct, and misses further points near the edges by about 1 meV. The crystal's lattice planes lie up to 11.6 Å apart, so each k-point near a band edge was put on a line of 16 across the zone, at right angles to those planes. As a check, the sums were repeated with lines of half as many, and with a Fourier series that is smoother from one line to the next, each time with other random shifts. That changes the given tables of Seebeck coefficients and conductivities by 5% or less, with a coefficient's size taken as at least 86 μV/K and at most 500. Any that it changes by over 5%, or doesn't give, is null, as is an axis's coefficient wherever its conductivity is. So is any mass or power factor that rests on one, or itself changes by over 10%, or whose best doping isn't settled.", "The highest power factor is sought among the dopings of 10¹⁷ to 10²¹ per cm³ that give the coefficient the carriers' own sign, and leave the Fermi level within 0.5 eV of the gap. At 300, 600 and 900 K it is still rising at one of those limits. At 300 and 600 K its coefficient is under 100 μV/K in size, so the carriers' own conduction of heat would leave a poor thermoelectric."]}, "run_times": {"this_property": ["r²SCAN+SOC single point with band energies, 2 runs (8 atoms, 72 k-points): 10 s (bands at 27 k-points) and 25 s (bands at 42 k-points) on 16 vCPUs (Intel Xeon).", "r²SCAN+SOC single point with band energies, 3 runs (8 atoms, 72 k-points): from 18 s (bands at 6 k-points) to 24 s (bands at 3 k-points) on 4 vCPUs (Intel Xeon), summing to 63 s.", "Gaussian-process model of a hybrid's correction to the bands, 3 runs: 1 to 2 s each on 4 vCPUs (Intel Xeon), summing to 4 s.", "HSE06+SOC single point with band energies, 2 runs (8 atoms, 50 k-points, light settings): 1.9 min (bands at 4 k-points) and 2.9 min (bands at 18 k-points) on 16 vCPUs (Intel Xeon).", "r²SCAN+SOC single point with band energies (8 atoms, 72 k-points, bands at 32 k-points): 32 s on 16 vCPUs (Intel Xeon).", "BoltzTraP2, band interpolation and Boltzmann transport, 3 runs (8 atoms, 14 bands): from 27 s to 34 s (both of those: 84 irreducible k-points) on 4 vCPUs (Intel Xeon), summing to 92 s.", "BoltzTraP2, band interpolation and search for valleys (8 atoms, 14 bands, 58 irreducible k-points): 4 s on 4 vCPUs (Intel Xeon).", "Together these used 1.8 vCPU-hours."]}}